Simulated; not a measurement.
{"material": "amorphous SiO₂/largely crystalline HfO₂ with an oxide layer of 50% C and 50% Dy", "family": "dipole layers between amorphous silica and largely crystalline hafnia", "design": {"dopant": "Dy", "codopant": "C", "share": 50}, "added_cations_1e14_per_cm2": {"C": 3.63, "Dy": 3.63}, "method": "Learned potentials made this structure. NEP89 quenched the two films, and PET-MAD relaxed them, and then, with every mass set to 25 u, melted the middle of the stack at 5000 K, held it at 3200 K for 4.5 ps, cooled it to 1400 K in 9 ps and then to 100 K, and relaxed it. r²SCAN in our DFT code at 500 eV (PAW, Γ point, dipole correction) then relaxed it for up to 12 steps, towards 0.12 eV/Å. Atoms tagged 0 stayed where the potentials put them, and those tagged 2 moved as one body. The undoped stacks' and crystalline oxides' values were calculated beforehand in our DFT code, with the same PAW files. A threshold shift is the vacuum step of a blank, which is the same stack with a layer of HfO₂, less this stack's. The learned potential is poor for open 4f shells, so it melted Y in place of Dy, and only the DFT relaxation tells the two apart. There Dy is trivalent, with its 4f electrons held in the core, so their levels are left out of the gap. In trials with C alone, no chain of bonds joined the silica to the hafnia in 12 of 16 cells. The shift of such a cell is that of two separate faces with the oxide between them, and not of a bonded gate stack. About half of the carbon was free CO₂.", "check_against_measurements": "This method missed its check: for six elements, differences between mean shifts were 0.32 V off, where 0.25 was allowed and predicting no change gives 0.44. That supports a large change's direction, and not its size. The other quantities are unchecked. No measured shift was compared for C. Measured with Dy alone, in other stacks: about −0.25 V from a 1 nm cap, of which an unknown share reached the interface (Van Elshocht et al., Journal of Vacuum Science and Technology B 27, 209, 2009).", "limits": "There is no silicon channel, gate metal or fixed charge, and the layer was put at the interface by hand. The potentials have no explicit long-range electrostatics. PET-MAD's energies favour large dipoles more than r²SCAN's do, so it probably exaggerates differences between layers. The slab's free faces can set its gap. The melt's height is fixed by an assumed volume for each oxide, which the added thickness mostly repeats.", "note": "This is one small glass. Its step scatters from glass to glass by 0.6 to 1.2 V, depending on the layer, so only the mean of many is a prediction. A state's shares are as our DFT code divides it among the atoms, and another division would give other shares.", "caution": "Some of these results are doubtful; see the notes after them.", "zero_of_the_shifts": "The blank only adds HfO₂ to HfO₂, which should shift nothing, yet its vacuum step lies 0.26 ± 0.05 V from that of the stack with no layer, for an unknown cause. So the zero of these shifts is unsure by about that much, and those from the blank were mostly more negative than the measured ones.", "threshold_shift_of_all_cells_V": {"mean": -0.302, "standard_error": 0.087, "cells": 124, "mean_from_the_stack_with_no_layer": -0.033}, "r2SCAN": {"vacuum_step_hafnia_less_silica_eV": -1.347, "slab_gap_eV": 3.85, "highest_filled_state_shares": {"Si": 0.0, "O": 0.96, "Hf": 0.02, "C": 0.01, "Dy": 0.01}, "lowest_empty_state_shares": {"Si": 0.0, "O": 0.46, "Hf": 0.53, "C": 0.0, "Dy": 0.01}, "threshold_shift_V": 0.106, "largest_force_left_eV_per_angstrom": 0.197, "dopants": {"C": {"effective_coordination_number": 2.7, "oxygen_bond_angstrom": 1.251, "share_of_its_oxygens_on_Si": 0.0, "share_of_its_oxygens_on_Hf": 0.45}, "Dy": {"effective_coordination_number": 5.35, "oxygen_bond_angstrom": 2.25, "share_of_its_oxygens_on_Si": 0.32, "share_of_its_oxygens_on_Hf": 0.42}}, "Si_O_Si_bridges": 45, "oxygens_on_one_Si": 6, "O_O_bonds": 0}, "structure_from_the_learned_potentials": {"cell_angstrom": [10.5, 10.5, 30.0], "elements": "Si Si O O O O Si Si O Si Si Si O O Si O O O O O Si Si Si O Si Si O O Si Si O Si O O O O O Si Si O O O O O O O O O O O Si O Si O O O Si O O O Si O O O O O O O O Si Si O O O O O Hf Hf Hf O O O Hf O O O O O Hf O Hf O Hf O O O O Hf O O Hf O Hf Hf Hf O O Hf Hf O Hf O O O O O Hf O O O O O Hf Hf Hf O Hf O Hf O O O O O O Hf O O O O O Hf O Hf C Dy O O O C O Dy O C O O Dy O O O Dy O O O C O", "tags": "1110111010001000001010101001111100010000111001100100101001011110011001011121111112121222212121211222122211121122221211122121211222111122222211211111111111111111111111", "positions_angstrom": [[1.33, 9.511, 13.895], [8.284, 0.896, 9.374], [1.995, 5.783, 9.773], [2.651, 1.291, 7.381], [9.694, 1.004, 16.682], [0.425, 9.724, 12.53], [3.811, 8.324, 12.472], [8.625, 1.405, 6.272], [6.409, 6.499, 11.942], [2.862, 2.906, 7.312], [1.826, 6.92, 8.665], [10.411, 3.842, 6.222], [3.603, 6.78, 12.881], [6.499, 3.457, 7.545], [7.624, 4.631, 7.589], [4.256, 3.054, 6.39], [7.015, 5.874, 6.765], [8.949, 10.359, 5.849], [5.386, 8.793, 12.533], [7.37, 8.236, 5.724], [0.235, 0.291, 11.303], [3.783, 0.12, 7.419], [2.647, 4.342, 10.142], [3.461, 9.398, 6.388], [6.842, 8.042, 11.983], [7.291, 8.768, 8.93], [8.755, 1.414, 7.915], [4.633, 9.776, 15.963], [1.294, 4.277, 14.549], [8.028, 3.847, 10.388], [6.949, 0.81, 12.472], [3.823, 5.171, 12.855], [2.096, 7.242, 5.519], [6.136, 8.044, 8.04], [7.091, 1.838, 5.786], [5.278, 4.781, 13.473], [9.135, 4.276, 7.135], [0.604, 6.722, 6.006], [6.324, 7.329, 6.576], [3.176, 3.6, 8.77], [1.466, 0.3, 14.834], [0.029, 1.732, 12.0], [7.785, 2.276, 10.043], [7.843, 4.937, 9.153], [9.776, 2.42, 5.64], [7.335, 8.231, 10.441], [1.501, 8.408, 9.22], [1.421, 3.504, 6.805], [3.222, 7.095, 7.841], [9.52, 4.026, 10.981], [3.409, 7.758, 6.363], [8.639, 8.682, 7.971], [6.719, 5.13, 12.731], [4.869, 7.239, 5.854], [3.323, 8.592, 10.978], [10.0, 7.893, 5.741], [8.78, 8.806, 6.322], [1.634, 0.177, 10.444], [7.026, 10.352, 9.178], [6.958, 4.04, 11.571], [0.219, 3.32, 11.801], [7.823, 5.254, 13.854], [1.527, 3.443, 10.857], [5.224, 0.85, 7.194], [3.758, 9.966, 8.88], [0.343, 3.989, 13.262], [3.747, 4.626, 11.312], [0.204, 5.249, 5.385], [0.657, 6.54, 7.623], [2.554, 9.467, 9.873], [5.748, 2.313, 6.673], [9.465, 0.169, 10.262], [2.93, 4.492, 17.855], [4.406, 0.827, 19.401], [7.862, 2.49, 24.609], [3.733, 6.815, 20.062], [7.128, 4.104, 19.787], [3.629, 4.703, 20.83], [5.543, 7.601, 20.47], [2.77, 4.492, 13.874], [0.563, 0.838, 19.028], [2.612, 5.995, 24.603], [1.768, 7.598, 19.673], [10.303, 2.493, 24.552], [6.35, 2.373, 18.642], [7.864, 5.989, 24.604], [2.605, 9.494, 24.607], [10.257, 7.746, 22.595], [9.008, 7.742, 24.182], [8.186, 0.232, 19.856], [6.421, 9.49, 23.082], [0.777, 2.53, 21.056], [9.009, 0.739, 24.184], [1.525, 5.698, 20.773], [7.534, 4.237, 22.792], [3.088, 3.04, 20.1], [8.844, 2.9, 20.226], [3.755, 0.741, 24.182], [5.008, 0.74, 22.598], [7.537, 0.738, 22.796], [9.776, 1.148, 20.518], [5.008, 7.739, 22.595], [3.756, 7.743, 24.179], [3.758, 4.242, 24.184], [8.416, 6.774, 18.532], [6.21, 7.56, 15.7], [0.263, 3.676, 18.388], [1.172, 5.995, 23.076], [6.331, 0.862, 20.146], [6.417, 5.919, 20.979], [6.422, 5.989, 23.081], [7.536, 7.741, 22.794], [5.008, 4.24, 22.599], [10.259, 0.741, 22.596], [1.514, 9.346, 20.739], [10.304, 5.994, 24.549], [0.727, 2.163, 17.252], [2.86, 8.994, 18.557], [8.25, 9.977, 16.032], [2.286, 7.746, 22.788], [2.287, 0.744, 22.791], [4.616, 2.697, 16.357], [6.421, 2.487, 23.082], [4.353, 2.772, 18.448], [1.169, 9.495, 23.077], [8.934, 6.704, 16.607], [2.47, 0.21, 19.402], [10.3, 9.495, 24.552], [1.172, 2.494, 23.079], [2.61, 2.494, 24.608], [5.064, 4.436, 19.456], [6.368, 2.587, 21.082], [8.885, 5.487, 20.032], [7.365, 5.145, 18.039], [5.046, 9.49, 24.55], [9.009, 4.239, 24.18], [5.052, 2.49, 24.556], [5.054, 5.994, 24.555], [7.857, 9.49, 24.615], [2.286, 4.243, 22.792], [6.551, 7.749, 18.73], [10.488, 4.234, 20.257], [10.258, 4.24, 22.594], [0.362, 7.217, 16.367], [5.688, 2.526, 15.558], [7.03, 5.547, 15.772], [2.94, 9.279, 13.456], [0.863, 8.213, 14.741], [7.801, 8.557, 13.123], [3.212, 5.594, 17.328], [6.664, 3.273, 15.664], [6.623, 9.454, 14.693], [2.624, 1.448, 17.628], [5.964, 1.224, 12.068], [4.918, 1.608, 11.667], [0.786, 5.529, 15.431], [4.692, 8.033, 17.111], [10.191, 9.33, 16.905], [4.296, 5.826, 16.7], [5.549, 1.563, 14.72], [3.404, 0.923, 15.449], [6.054, 9.464, 20.96], [1.403, 2.995, 15.557], [0.073, 7.279, 18.629], [9.389, 10.238, 16.533], [2.392, 6.655, 17.485]]}, "structure_after_r2SCAN": {"cell_angstrom": [10.5, 10.5, 30.0], "elements": "Si Si O O O O Si Si O Si Si Si O O Si O O O O O Si Si Si O Si Si O O Si Si O Si O O O O O Si Si O O O O O O O O O O O Si O Si O O O Si O O O Si O O O O O O O O Si Si O O O O O Hf Hf Hf O O O Hf O O O O O Hf O Hf O Hf O O O O Hf O O Hf O Hf Hf Hf O O Hf Hf O Hf O O O O O Hf O O O O O Hf Hf Hf O Hf O Hf O O O O O O Hf O O O O O Hf O Hf C Dy O O O C O Dy O C O O Dy O O O Dy O O O C O", "tags": "1110111010001000001010101001111100010000111001100100101001011110011001011121111112121222212121211222122211121122221211122121211222111122222211211111111111111111111111", "positions_angstrom": [[1.216, 9.369, 13.857], [8.284, 0.884, 9.361], [1.989, 5.79, 9.777], [2.651, 1.291, 7.381], [9.468, 0.648, 16.419], [0.356, 9.706, 12.507], [3.789, 8.315, 12.452], [8.625, 1.405, 6.272], [6.348, 6.487, 11.85], [2.862, 2.906, 7.312], [1.826, 6.92, 8.665], [10.411, 3.842, 6.222], [3.579, 6.784, 12.89], [6.499, 3.457, 7.545], [7.624, 4.631, 7.589], [4.256, 3.054, 6.39], [7.015, 5.874, 6.765], [8.949, 10.359, 5.849], [5.366, 8.772, 12.509], [7.37, 8.236, 5.724], [0.22, 0.274, 11.273], [3.783, 0.12, 7.419], [2.64, 4.344, 10.125], [3.461, 9.398, 6.388], [6.829, 8.015, 11.942], [7.291, 8.768, 8.93], [8.755, 1.414, 7.915], [4.562, 9.451, 15.794], [1.34, 4.096, 14.445], [8.01, 3.823, 10.348], [6.962, 0.664, 12.048], [3.825, 5.175, 12.825], [2.096, 7.242, 5.519], [6.136, 8.044, 8.04], [7.091, 1.838, 5.786], [5.294, 4.782, 13.427], [9.135, 4.276, 7.135], [0.604, 6.722, 6.006], [6.324, 7.329, 6.576], [3.176, 3.6, 8.77], [1.327, 0.058, 14.948], [0.028, 1.714, 11.964], [7.779, 2.266, 9.998], [7.843, 4.937, 9.153], [9.776, 2.42, 5.64], [7.352, 8.222, 10.425], [1.495, 8.412, 9.208], [1.421, 3.504, 6.805], [3.222, 7.095, 7.841], [9.494, 4.001, 10.946], [3.409, 7.758, 6.363], [8.639, 8.682, 7.971], [6.707, 5.115, 12.61], [4.869, 7.239, 5.854], [3.309, 8.575, 10.961], [10.0, 7.893, 5.741], [8.78, 8.806, 6.322], [1.64, 0.164, 10.458], [7.026, 10.352, 9.178], [6.876, 4.008, 11.466], [0.208, 3.299, 11.732], [7.844, 5.191, 13.691], [1.514, 3.421, 10.79], [5.224, 0.85, 7.194], [3.758, 9.966, 8.88], [0.353, 3.983, 13.169], [3.745, 4.635, 11.287], [0.204, 5.249, 5.385], [0.657, 6.54, 7.623], [2.55, 9.464, 9.858], [5.748, 2.313, 6.673], [9.472, 0.148, 10.222], [3.058, 4.08, 17.713], [4.551, 0.279, 18.918], [7.905, 1.942, 24.143], [3.765, 6.296, 19.721], [7.237, 3.542, 19.395], [3.603, 4.093, 20.352], [5.57, 7.062, 20.056], [2.798, 4.466, 13.823], [0.656, 0.285, 18.513], [2.656, 5.447, 24.137], [1.832, 7.131, 19.314], [10.347, 1.945, 24.086], [6.482, 1.857, 18.171], [7.907, 5.441, 24.138], [2.649, 8.946, 24.14], [10.301, 7.198, 22.129], [9.052, 7.194, 23.716], [8.322, -0.389, 19.38], [6.465, 8.942, 22.616], [0.876, 1.94, 20.579], [9.053, 0.191, 23.718], [1.555, 5.136, 20.306], [7.578, 3.689, 22.326], [3.178, 2.361, 19.702], [8.945, 2.302, 19.762], [3.799, 0.193, 23.716], [5.051, 0.192, 22.131], [7.58, 0.19, 22.33], [9.888, 0.545, 20.04], [5.052, 7.191, 22.129], [3.799, 7.195, 23.713], [3.802, 3.694, 23.717], [8.366, 6.286, 18.24], [6.053, 7.251, 15.362], [0.376, 3.052, 17.901], [1.216, 5.447, 22.61], [6.474, 0.287, 19.625], [6.571, 5.442, 20.505], [6.465, 5.441, 22.615], [7.579, 7.193, 22.328], [5.051, 3.692, 22.133], [10.303, 0.193, 22.13], [1.5, 8.914, 20.365], [10.348, 5.446, 24.083], [0.78, 1.529, 16.716], [2.887, 8.584, 18.268], [7.882, 9.627, 16.327], [2.329, 7.197, 22.322], [2.33, 0.196, 22.324], [4.731, 2.317, 15.944], [6.464, 1.939, 22.616], [4.482, 2.232, 18.036], [1.213, 8.947, 22.61], [8.785, 6.391, 16.318], [2.547, -0.163, 19.082], [10.343, 8.947, 24.085], [1.216, 1.945, 22.612], [2.654, 1.946, 24.142], [5.16, 3.845, 19.143], [6.472, 1.979, 20.616], [8.993, 4.897, 19.586], [7.362, 4.666, 17.688], [5.09, 8.942, 24.083], [9.052, 3.69, 23.713], [5.096, 1.942, 24.09], [5.098, 5.446, 24.089], [7.901, 8.942, 24.148], [2.33, 3.695, 22.326], [6.494, 7.244, 18.286], [10.578, 3.635, 19.732], [10.302, 3.691, 22.127], [0.169, 6.96, 16.117], [5.827, 2.109, 15.186], [6.82, 5.23, 15.534], [2.874, 9.302, 13.413], [0.826, 7.969, 14.514], [7.811, 8.485, 13.074], [3.375, 5.16, 17.14], [6.761, 2.904, 15.192], [6.562, 9.226, 14.67], [2.742, 1.011, 17.236], [5.906, 1.073, 11.788], [4.834, 1.444, 11.537], [0.795, 5.244, 15.425], [4.589, 7.622, 16.843], [9.977, 8.982, 16.637], [4.446, 5.31, 16.456], [5.73, 1.043, 14.46], [3.476, 0.567, 15.095], [6.134, 8.926, 20.503], [1.514, 2.688, 15.223], [0.116, 6.852, 18.252], [9.117, 9.899, 16.463], [2.642, 6.256, 17.298]]}, "notes_on_the_results": {"known_limit": "Where our DFT code holds a lanthanide's 4f shell in the core, it uses pslibrary's PAW files with an added f projector. That projector was set by agreement with VASP, so a repeat in VASP isn't wholly independent. "}, "run_times": ["melt and quench of 2 cells with the learned potential PET-MAD, 64 runs (166 atoms): 3,417 to 6,874 s each on 4 vCPUs (AMD EPYC, Intel Xeon).", "r²SCAN relaxation in our DFT code, 124 runs (166 atoms): 164 to 922 s each on 16 vCPUs (AMD EPYC, Intel Xeon).", "HSE06 single point in our DFT code, 4 runs (166 atoms): 474 to 797 s each on 16 vCPUs (AMD EPYC, Intel Xeon)."]}